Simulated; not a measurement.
{"formula": "Zr3O3N2", "space_group": "Cm", "property": "surface energy and band edges", "of": {"face": "(1 0 0)", "terminations": ["2 O, with 2 Zr at 1.01 Å beneath it as cut", "2 O, with 2 Zr at 1.08 Å beneath it as cut"]}, "method": {"name": "r²SCAN on a slab", "program": "dft"}, "notes": ["The cut breaks 9.3 Zr–O (2.00 to 2.09 Å) bonds per nm², for the two new faces together.", "The slab's two sides differ, so its energy and stress are their means, and any pair of numbers is in the order of the terminations.", "The slab is bare and stoichiometric. A learned potential (PET-OMat) chose its cut.", "The remaining notes are on the crystal's structure and ground state.", "The gap in r²SCAN is typically 20 to 30% too narrow, by our tests."], "caution": "Some of these results are doubtful; see the notes after them.", "values": {"mean_surface_energy_J_per_m2": null, "ionisation_energy_eV": null, "electron_affinity_eV": null}, "structure": {"cell": {"a": 10.599, "b": 4.053, "c": 10.655, "beta": 90.39}, "sites": [["Zr", "2a", 0, 0, 0], ["Zr", "2a", 0.0025, 0, 0.3707], ["Zr", "2a", 0.0473, 0, 0.6823], ["Zr", "2a", 0.665, 0, 0.1903], ["Zr", "2a", 0.7147, 0, 0.4939], ["Zr", "2a", 0.7173, 0, 0.8711], ["O", "2a", 0.5504, 0, 0.0058], ["O", "2a", 0.6104, 0, 0.6866], ["O", "2a", 0.8093, 0, 0.046], ["O", "2a", 0.8124, 0, 0.3187], ["O", "2a", 0.8975, 0, 0.8155], ["O", "2a", 0.9018, 0, 0.5503], ["N", "2a", 0.0934, 0, 0.1785], ["N", "2a", 0.1531, 0, 0.8607], ["N", "2a", 0.1578, 0, 0.516], ["N", "2a", 0.5596, 0, 0.3595]], "relaxed_in": "r²SCAN", "starting_structure": "a calculated one from the Materials Project", "slab": {"atoms": 48, "thickness_A": 15.9, "surface_cell": {"a": 4.05, "b": 10.65, "gamma": 90.0}}}, "ground_state": {"method": "r²SCAN", "program": "dft", "energy_above_hull_meV_per_atom": 3, "magnetic_order": "none"}, "notes_on_the_results": {"notes": ["As cut, the slab has an electric field inside, from a polar cut or from charge that passes between its sides, and it wasn't relaxed. Another termination of this face needn't have one. Such a field tilts a slab's levels, and makes its energy depend on its thickness. So its figures are unreliable, and none is given as a value."], "on_the_method": {"known_error": "None applies, since it gives no value."}}, "run_times": {"this_property": ["The learned potential PET-OMat, first guess at the structure, which DFT may not use (16 atoms): 10 s on 4 vCPUs (AMD EPYC).", "The learned potential PET-OMat, screening and relaxations of candidate slabs, 5 runs (at most 128 atoms): from 47 s (1 face) to 13 min (17 faces) on 16 vCPUs (AMD EPYC), summing to 21 min.", "r²SCAN relaxation in a fixed cell, 2 runs (4 k-points, cell with vacuum): 58 s (96 atoms, 7 steps) and 1.9 min (144 atoms, 6 steps) on 16 vCPUs (AMD EPYC).", "r²SCAN single point, 11 runs: from 19 s (32 atoms, 25 k-points, cell with vacuum) to 6.5 min (80 atoms, 70 k-points, cell with vacuum) on 16 vCPUs (AMD EPYC), summing to 19 min.", "r²SCAN single point, 5 runs (16 atoms): from 13 s (48 k-points) to 19 s (56 k-points) on 4 vCPUs (AMD EPYC), summing to 77 s.", "r²SCAN single point with band energies (144 atoms, 4 k-points, bands at 14 k-points, cell with vacuum): 3.0 min on 16 vCPUs (AMD EPYC).", "r²SCAN single point with band energies, 2 runs (16 atoms, bands at 1 k-point): 10 s (24 k-points) and 11 s (30 k-points) on 4 vCPUs (AMD EPYC).", "HSE06 single point with band energies (16 atoms, 24 k-points, bands at 4 k-points): 26 s on 16 vCPUs (AMD EPYC).", "HSE06 single point (96 atoms, 4 k-points, cell with vacuum): 38 min on 32 vCPUs (AMD EPYC).", "Together these used 33 vCPU-hours.", "These runs were for 5 cuts of its faces together."]}}